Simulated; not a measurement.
{"formula": "Mg6MnO8", "space_group": "Fm-3m", "property": "thermal expansion", "method": {"name": "the quasi-harmonic approximation to first order (Grüneisen's relation), by finite displacements in r²SCAN+U", "program": "The DFT code for the forces and stresses, with our own scripts for the phonons and their sums", "known_error": "In our test of r²SCAN on 31 insulators without moments, mostly simple and all bonded in three dimensions, the mean coefficient near 300 K was typically 9% from the measured one, and nine in ten were within 20%."}, "notes": ["The phonons are frozen waves at one special wavevector, in a supercell of 30 atoms, with the crystal pulled and pushed by up to 0.8%.", "The modes and the stiffness are kept as at 0 K, so above 300 K a real crystal's coefficient usually rises further than these do.", "The full quasi-harmonic approximation, which lets the crystal soften as it swells and here, as a simplification, takes each frequency as a straight line in the strain, tends to overshoot in insulators.", "In our test, a finer set of wavevectors typically moved the Grüneisen parameter of a group of modes by under 0.1, but by up to 0.4, and its mean frequency by up to 6%.", "The listed modes are at the volume of 0 K, and their Grüneisen parameters are for pressure from all sides. A single mode's is less sure than a group's, above all at a low frequency.", "Left out are defects, melting and other changes of phase, and any anharmonicity beyond the modes' shift with strain.", "The spins are held in their order of 0 K at every temperature, so the change of volume as that order is lost, as in Invar, is left out too, as is their heat capacity.", "A mean coefficient is over the directions, and at one temperature unless a range is named. The bulk moduli are Reuss's bound. Those at 0 and 300 K are the static lattice's at those temperatures' volumes, so they have only the softening that comes from swelling. The modes are grouped by frequency, and their Grüneisen parameters are weighted by heat capacity. Those, the thermal pressures and any compliances are at the volume of 0 K with zero-point motion, and the mean coefficient is the thermal pressure over three times the modulus there.", "The remaining notes are on the crystal's structure and ground state.", "In our tests on oxides, the gap in r²SCAN with a U missed measured ones by 0.5 eV on average, and was about as often too wide as too narrow.", "r²SCAN+U can choose the wrong magnetic order, or give one to a crystal that really has none."], "values": {"mean_linear_expansion_at_300_K_1e-6_per_K": 9.4, "mean_linear_expansion_by_temperature_1e-6_per_K": {"100 K": 1.9, "200 K": 6.8, "300 K": 9.4, "400 K": 10.7, "500 K": 11.4, "700 K": 12.1, "1000 K": 12.5, "1300 K": 12.6}, "mean_linear_expansion_from_300_to_1000_K_1e-6_per_K": 11.7, "fully_quasi_harmonic_expansion_at_300_K_1e-6_per_K": 9.8, "mean_gruneisen_parameter_at_300_K": 1.36, "mean_frequency_by_third_of_the_modes_cm-1": {"lowest": 269, "middle": 411, "highest": 546}, "gruneisen_parameter_by_third_of_the_modes": {"lowest": 1.3, "middle": 1.7, "highest": 1.0}, "part_of_mean_expansion_by_third_of_the_modes_1e-6_per_K": {"lowest": 3.5, "middle": 4.0, "highest": 1.9}, "thermal_pressure_at_300_K_MPa_per_K": 4.1, "zero_point_swelling_percent_of_volume": 1.1, "volume_at_300_K_Å3_per_atom": 9.91, "density_at_300_K_g_per_cm3": 3.67, "static_bulk_modulus_GPa": 152, "bulk_modulus_at_0_K_GPa": 146, "bulk_modulus_at_300_K_GPa": 144, "heat_capacity_at_constant_pressure_at_300_K_J_per_K_mol_atoms": 18.3, "specific_heat_at_300_K_J_per_g_K": 0.837, "calculated_wavevectors": [{"at": "X", "modes_as_cm-1_and_gruneisen_parameter": [[185, 0.18], [185, 0.18], [198, 0.8], [198, 0.8], [225, 2.51], [260, 1.25], [270, 1.66], [270, 1.66], [277, 2.34], [306, 0.88], [306, 0.88], [320, 2.03], [331, 0.79], [340, 1.86], [366, 1.37], [369, 1.99], [371, 1.62], [371, 1.62], [380, 1.26], [380, 1.26], [394, 1.61], [394, 1.61], [402, 2.48], [402, 2.48], [419, 1.45], [431, 1.38], [455, 1.46], [464, 1.91], [464, 1.91], [466, 1.92], [472, 1.55], [472, 1.55], [480, 0.66], [501, 0.92], [505, 0.89], [515, 1.06], [515, 1.06], [526, 1.44], [526, 1.44], [594, 0.92], [605, 0.65], [607, 0.84], [607, 0.84], [626, 0.79], [642, 0.68]]}]}, "structure": {"cell": {"a": 8.368}, "sites": [["Mg", "24d", 0, 0.25, 0.25], ["Mn", "4a", 0, 0, 0], ["O", "8c", 0.25, 0.25, 0.25], ["O", "24e", 0.2287, 0, 0]], "relaxed_in": "r²SCAN+U (U = 1.7 eV on Mn)", "starting_structure": "a calculated one from the Open Quantum Materials Database"}, "ground_state": {"method": "r²SCAN+U", "program": "dft", "energy_above_hull_meV_per_atom": 0, "magnetic_order": "antiferromagnetic"}, "notes_on_the_results": {"notes": ["The wavevectors were chosen by the learned potential PET-OMat, which gives 10.7 × 10⁻⁶/K for the mean coefficient at 300 K, on a structure that the potential relaxed and DFT didn't. In our tests such a set typically missed a denser one's mean coefficient by 1%, and one time in ten by 4%.", "No mode at these wavevectors has a negative Grüneisen parameter.", "In DFT the crystal has no imaginary mode at the wavevectors that were calculated for these numbers, near the volume that zero-point motion gives it. It is stable throughout the zone in the learned potential PET-OMat, on a structure that the potential relaxed and DFT didn't.", "A separate calculation of its harmonic spectrum, by frozen waves, found no imaginary mode at its own wavevectors."]}, "run_times": {"this_property": ["The learned potential PET-OMat, relaxation, and quasi-harmonic phonons in supercells (15-atom unit cell): 76 s on 4 vCPUs (AMD EPYC).", "r²SCAN+U single point, 12 runs (30 atoms, 72 k-points, spin-polarised): 34 to 54 s each on 4 vCPUs (Intel Xeon), summing to 7.7 min.", "r²SCAN+U single point, 10 runs (30 atoms, 60 k-points, spin-polarised): 13 to 57 s each on 16 vCPUs, summing to 5.6 min.", "Together these used 2.1 vCPU-hours."]}}